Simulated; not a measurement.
{"formula": "PdF4", "space_group": "Fdd2", "property": "Seebeck coefficient against doping and temperature", "of": {"carriers": "electrons"}, "method": {"name": "Boltzmann equation at a constant relaxation time, on HSE06's bands with spin–orbit coupling, as our own script fitted them to its levels and r²SCAN's", "program": "The DFT code and BoltzTraP2 26.3.1"}, "notes": ["BoltzTraP2 interpolated the bands from 131 k-points that symmetry leaves distinct, and misses further points near the edges by about 1 meV.", "Each mass is that of one parabolic band with as many electrons and the same conductivity or Seebeck coefficient.", "The values without an axis are for grains of all orientations side by side.", "While one sign of carrier conducts, the coefficient depends on how the relaxation time changes with energy, and not on its length. The second set of values has scattering in proportion to the density of states, which in doped crystals missed measurements by more, nearly always falling short, and sometimes had the wrong sign.", "Doping only moves the Fermi level in the static crystal's bands, which is crude at 10²¹ per cm³. Phonon drag and polarons are left out, and whether the crystal can be so doped or so heated isn't calculated.", "The remaining notes are on the crystal's structure and ground state.", "In our tests on compounds of Rh, Ir, Pd, Pt or Au with oxygen or a halogen, the gap in r²SCAN was typically 30 to 50% narrower than HSE06's, which may itself be too wide."], "caution": "Some of these results are doubtful; see the notes after them.", "values": {"net_doping_per_cm3": [1e+18, 1e+19, 1e+20, 1e+21], "seebeck_coefficient_microvolt_per_K": {"300 K": [-809, -611, -412, -213], "600 K": [-843, -645, -446, -244], "900 K": [-858, -660, -461, -260]}, "seebeck_coefficient_with_scattering_by_density_of_states_microvolt_per_K": {"300 K": [-789, -590, -393, -200], "600 K": [-840, -642, -443, -244], "900 K": [-870, -672, -474, -275]}, "seebeck_coefficient_by_axis_microvolt_per_K": {"a": {"300 K": [-819, -621, -422, -220], "600 K": [-849, -651, -452, -250], "900 K": [-863, -665, -466, -265]}, "b": {"300 K": [-818, -619, -421, -222], "600 K": [-848, -650, -451, -249], "900 K": [-862, -664, -465, -264]}, "c": {"300 K": [-784, -586, -388, -190], "600 K": [-822, -624, -425, -224], "900 K": [-842, -643, -445, -244]}}, "conductivity_over_relaxation_time_1e18_per_ohm_m_s": {"300 K": [0.004, 0.04, 0.4, 4.2], "600 K": [0.0039, 0.039, 0.39, 3.9], "900 K": [0.0034, 0.034, 0.34, 3.4]}, "conductivity_over_relaxation_time_by_axis_1e18_per_ohm_m_s": {"a": {"300 K": [0.0042, 0.042, 0.42, 4.5], "600 K": [0.0044, 0.044, 0.44, 4.4], "900 K": [0.0039, 0.039, 0.39, 3.9]}, "b": {"300 K": [0.0046, 0.046, 0.47, 4.9], "600 K": [0.0048, 0.048, 0.48, 4.8], "900 K": [0.0043, 0.043, 0.43, 4.2]}, "c": {"300 K": [0.0032, 0.032, 0.32, 3.1], "600 K": [0.0026, 0.026, 0.26, 2.5], "900 K": [0.0021, 0.021, 0.21, 2.0]}}, "fermi_level_above_the_conduction_band_bottom_eV": {"300 K": [-0.18, -0.12, -0.06, 0.01], "600 K": [-0.41, -0.29, -0.17, -0.04], "900 K": [-0.64, -0.46, -0.29, -0.1]}, "conductivity_mass_in_electron_masses": {"300 K": [7.0, 7.0, 7.0, 6.7], "600 K": [7.2, 7.2, 7.2, 7.3], "900 K": [8.2, 8.2, 8.2, 8.4]}, "seebeck_mass_in_electron_masses": {"300 K": [12, 12, 11, 11], "600 K": [7.5, 7.5, 7.4, 7.0], "900 K": [5.6, 5.6, 5.6, 5.3]}, "highest_power_factor_over_relaxation_time_1e10_W_per_m_K2_s": {"300 K": 19, "600 K": 23, "900 K": 23}, "doping_at_that_power_factor_per_cm3": {"300 K": 1e+21, "600 K": 1e+21, "900 K": 1e+21}, "seebeck_coefficient_at_that_power_factor_microvolt_per_K": {"300 K": -213, "600 K": -244, "900 K": -260}, "gap_of_these_bands_eV": 2.97}, "structure": {"cell": {"a": 9.16, "b": 9.426, "c": 5.794}, "sites": [["Pd", "8a", 0, 0, 0], ["F", "16b", 0.1132, 0.0895, 0.7807], ["F", "16b", 0.1144, 0.0915, 0.2589]], "relaxed_in": "r²SCAN", "starting_structure": "a measured one from the Crystallography Open Database"}, "ground_state": {"method": "r²SCAN", "program": "dft", "energy_above_hull_meV_per_atom": 0, "magnetic_order": "none"}, "notes_on_the_results": {"notes": ["The electrons are so heavy that they may hop rather than move in bands, which the calculation assumes.", "The bands are r²SCAN's, corrected by a fit to HSE06's own levels at 55 k-points. Near the edges the fit misses a point that is left out of it by about 3 meV, on average.", "The bands have a gap of 2.97 eV, against a gap of 1.29 eV in r²SCAN with spin–orbit coupling.", "Within 0.3 eV of their bottom, the conduction bands have minima at Γ (one valley) and at the zone-boundary point k = (1, 1, 0) (one valley, 0.25 eV higher). Here k is in the reciprocal axes of the conventional cell. Valleys with a barrier of under 15 meV between them count as one.", "The highest power factor is sought among the dopings of 10¹⁷ to 10²¹ per cm³ that give the coefficient the carriers' own sign, and leave the Fermi level within 0.5 eV of the gap. At 300, 600 and 900 K it is still rising at one of those limits."], "on_the_method": {"known_error": "In our only tests with gaps over 1 eV in r²SCAN, on three oxides and TiCoSb, whose gaps reach 2.2 eV, it fell short of all 14 measured coefficients, typically by a third."}}, "run_times": {"this_property": ["r²SCAN+SOC single point with band energies, 2 runs (10 atoms, 72 k-points): 22 s (bands at 64 k-points) and 25 s (bands at 100 k-points) on 16 vCPUs (AMD EPYC).", "r²SCAN+SOC single point with band energies, 2 runs (10 atoms, 72 k-points): 18 s (bands at 8 k-points) and 18 s (bands at 5 k-points) on 4 vCPUs (AMD EPYC).", "Gaussian-process model of a hybrid's correction to the bands, 3 runs: 2 s each on 4 vCPUs (AMD EPYC), summing to 6 s.", "HSE06+SOC single point with band energies, 2 runs (10 atoms, 3×3×3 k-mesh, light settings): 91 s (bands at 20 k-points) and 1.9 min (bands at 27 k-points) on 16 vCPUs (AMD EPYC).", "BoltzTraP2, band interpolation and Boltzmann transport (10 atoms, 20 bands, 131 irreducible k-points): 7 s on 4 vCPUs (AMD EPYC).", "BoltzTraP2, band interpolation and search for valleys (10 atoms, 20 bands, 131 irreducible k-points): 3 s on 4 vCPUs (AMD EPYC).", "Together these used 71 vCPU-minutes."]}}